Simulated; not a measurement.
{"material": "amorphous SiO₂/largely crystalline HfO₂ with an oxide layer of Cs", "family": "dipole layers between amorphous silica and largely crystalline hafnia", "design": {"dopant": "Cs", "codopant": null, "share": 50}, "added_cations_1e14_per_cm2": {"Cs": 7.26}, "method": "Learned potentials made this structure. NEP89 quenched the two films, and PET-MAD relaxed them, and then, with every mass set to 25 u, melted the middle of the stack at 5000 K, held it at 3200 K for 4.5 ps, cooled it to 1400 K in 9 ps and then to 100 K, and relaxed it. r²SCAN at 500 eV (PAW, Γ point, dipole correction) then relaxed it for up to 12 steps, towards 0.12 eV/Å. Atoms tagged 0 stayed where the potentials put them, and those tagged 2 moved as one body. The undoped stacks' and crystalline oxides' values were calculated beforehand in the DFT code, with the same PAW files. A threshold shift is the vacuum step of a blank, which is the same stack with a layer of HfO₂, less this stack's.", "check_against_measurements": "This method missed its check: for six elements, differences between mean shifts were 0.32 V off, where 0.25 was allowed and predicting no change gives 0.44. That supports a large change's direction, and not its size. The other quantities are unchecked. No measured shift was compared for Cs.", "limits": "There is no silicon channel, gate metal or fixed charge, and the layer was put at the interface by hand. The potentials have no explicit long-range electrostatics. PET-MAD's energies favour large dipoles more than r²SCAN's do, so it probably exaggerates differences between layers. The slab's free faces can set its gap. The melt's height is fixed by an assumed volume for each oxide, which the added thickness mostly repeats.", "note": "This is one small glass. Its step scatters from glass to glass by 0.6 to 1.2 V, depending on the layer, so only the mean of many is a prediction. A state's shares are as the DFT code divides it among the atoms, and another division would give other shares.", "zero_of_the_shifts": "The blank only adds HfO₂ to HfO₂, which should shift nothing, yet its vacuum step lies 0.26 ± 0.05 V from that of the stack with no layer, for an unknown cause. So the zero of these shifts is unsure by about that much, and those from the blank were mostly more negative than the measured ones.", "threshold_shift_of_all_cells_V": {"mean": -2.41, "standard_error": 0.131, "cells": 118, "mean_from_the_stack_with_no_layer": -2.133}, "r2SCAN": {"vacuum_step_hafnia_less_silica_eV": 2.455, "slab_gap_eV": 1.431, "highest_filled_state_shares": {"Si": 0.0, "O": 0.91, "Hf": 0.04, "Cs": 0.04}, "lowest_empty_state_shares": {"Si": 0.32, "O": 0.67, "Hf": 0.0, "Cs": 0.01}, "threshold_shift_V": -4.476, "largest_force_left_eV_per_angstrom": 0.07, "dopants": {"Cs": {"effective_coordination_number": 4.45, "oxygen_bond_angstrom": 2.964, "share_of_its_oxygens_on_Si": 0.36, "share_of_its_oxygens_on_Hf": 0.64}}, "Si_O_Si_bridges": 46, "oxygens_on_one_Si": 3, "O_O_bonds": 0}, "structure_from_the_learned_potentials": {"cell_angstrom": [10.5, 10.5, 30.0], "elements": "Si O O Si O O Si O O O O O O O O O O O Si Si O Si O O O O Si Si O O Si O O Si Si O Si O Si Si O O O O Si Si O O O O O O O Si Si O O O Si Si Si O O Si O O O Si O O O Si O Hf Hf O Hf O O O Hf O O Hf O O O O O O Hf Hf Hf O O O O Hf O Hf Hf O O Hf Hf O O Hf O Hf Hf O Hf O Hf O Hf O O O O O Hf O O Hf O O O Hf O O O O O O O O O O O Hf O Hf Cs Cs O Cs O Cs O Cs Cs Cs Cs O", "tags": "110110010111001001101111011001000100010100000111100100100011011010001010111222122112212221121211222211121221122221121111221122121121211221221112111111111111", "positions_angstrom": [[5.189, 9.165, 10.773], [3.484, 6.786, 9.453], [6.627, 9.704, 5.17], [9.314, 0.74, 10.572], [7.23, 6.445, 11.895], [6.718, 4.893, 7.363], [4.509, 2.993, 8.077], [5.901, 2.861, 8.886], [7.6, 8.615, 7.461], [10.439, 0.501, 11.709], [4.863, 5.388, 11.257], [6.485, 8.887, 9.805], [5.556, 5.339, 5.026], [1.045, 4.351, 5.687], [4.222, 9.968, 9.729], [8.348, 3.036, 8.027], [1.243, 9.675, 5.3], [7.242, 4.708, 10.001], [0.744, 6.156, 10.81], [0.204, 8.68, 6.077], [4.382, 7.949, 11.472], [7.467, 10.073, 12.44], [2.55, 0.325, 12.298], [0.704, 7.508, 9.85], [4.457, 6.346, 7.146], [7.874, 0.711, 11.246], [3.744, 6.532, 11.023], [7.862, 9.688, 6.246], [9.864, 2.401, 5.99], [0.546, 4.64, 10.163], [4.021, 10.445, 8.186], [7.293, 3.114, 5.578], [2.915, 6.08, 5.053], [0.612, 3.06, 9.627], [3.371, 5.82, 8.208], [4.822, 3.277, 6.497], [7.117, 3.914, 8.607], [9.27, 9.772, 9.534], [1.555, 5.878, 5.943], [6.504, 5.033, 11.478], [3.652, 4.265, 8.626], [3.831, 10.454, 5.066], [1.917, 5.953, 7.524], [3.85, 1.557, 8.276], [6.113, 4.17, 6.025], [1.527, 0.636, 11.188], [8.531, 7.357, 9.743], [9.939, 6.459, 11.772], [5.863, 9.912, 12.04], [1.891, 1.73, 5.919], [5.171, 9.845, 7.204], [1.679, 2.176, 10.502], [8.015, 0.734, 6.735], [0.844, 2.901, 6.423], [8.527, 7.233, 11.407], [9.223, 9.119, 5.568], [2.683, 10.059, 7.351], [0.941, 3.118, 8.037], [0.411, 8.98, 9.261], [7.868, 8.652, 9.058], [2.395, 0.167, 5.864], [2.216, 6.179, 11.566], [7.749, 0.044, 13.889], [8.362, 2.306, 6.556], [1.365, 10.109, 9.86], [4.749, 7.971, 5.147], [0.517, 7.113, 5.685], [4.431, 6.442, 5.532], [8.381, 8.725, 12.029], [0.293, 8.938, 7.684], [9.74, 2.129, 9.859], [5.069, 9.499, 5.605], [4.962, 0.385, 21.374], [5.956, 2.139, 20.808], [1.178, 8.961, 20.916], [3.736, 9.122, 23.154], [4.853, 7.374, 23.443], [6.218, 0.371, 24.916], [2.205, 0.291, 20.494], [3.734, 5.627, 23.155], [4.851, 0.373, 23.44], [0.015, 9.04, 19.259], [9.366, 3.663, 17.717], [7.516, 9.116, 24.544], [3.736, 2.125, 23.153], [10.336, 7.383, 21.335], [8.986, 5.62, 23.155], [6.262, 2.117, 22.957], [8.66, 0.367, 24.966], [8.915, 7.321, 17.288], [9.214, 7.374, 19.148], [2.268, 9.121, 24.548], [1.4, 5.682, 20.71], [3.412, 3.875, 24.967], [2.403, 7.463, 20.744], [9.376, 0.515, 17.704], [8.66, 3.865, 24.965], [4.85, 3.876, 23.441], [8.665, 7.369, 24.972], [7.513, 2.116, 24.542], [0.102, 2.086, 17.551], [2.33, 3.78, 20.83], [0.548, 2.16, 15.705], [2.265, 2.123, 24.543], [6.126, 5.488, 20.707], [0.969, 3.873, 24.917], [8.987, 9.116, 23.154], [6.114, 9.28, 20.703], [1.885, 2.268, 18.701], [10.104, 7.368, 23.446], [10.1, 3.868, 23.442], [1.016, 9.112, 22.964], [7.516, 5.617, 24.544], [10.281, 0.238, 21.353], [9.123, 0.106, 19.671], [3.417, 7.375, 24.974], [1.164, 2.175, 20.791], [5.473, 7.388, 21.195], [4.979, 9.553, 19.12], [7.324, 3.543, 20.342], [6.264, 9.115, 22.96], [6.224, 7.369, 24.917], [3.542, 0.484, 18.979], [10.328, 3.944, 21.316], [6.219, 3.871, 24.915], [2.265, 5.624, 24.547], [4.729, 2.143, 19.153], [1.012, 2.117, 22.959], [5.021, 3.879, 21.4], [9.113, 4.123, 19.68], [6.263, 5.618, 22.959], [2.323, 5.514, 18.922], [1.013, 5.617, 22.961], [10.394, 5.692, 19.317], [2.933, 10.407, 17.302], [3.411, 0.374, 24.966], [8.985, 2.116, 23.151], [7.321, 0.684, 20.369], [0.974, 7.368, 24.922], [0.97, 0.373, 24.916], [7.884, 5.915, 19.806], [3.517, 3.965, 18.75], [5.118, 5.221, 19.073], [10.101, 0.367, 23.442], [4.623, 2.202, 11.644], [3.745, 7.5, 17.674], [3.675, 4.06, 16.872], [6.719, 4.881, 16.742], [7.871, 8.845, 19.744], [7.029, 9.559, 16.606], [6.668, 3.927, 12.554], [8.961, 2.79, 13.781], [0.243, 9.801, 14.972], [0.79, 5.506, 16.438], [3.346, 1.807, 15.239], [9.924, 2.1, 19.699]]}, "structure_after_r2SCAN": {"cell_angstrom": [10.5, 10.5, 30.0], "elements": "Si O O Si O O Si O O O O O O O O O O O Si Si O Si O O O O Si Si O O Si O O Si Si O Si O Si Si O O O O Si Si O O O O O O O Si Si O O O Si Si Si O O Si O O O Si O O O Si O Hf Hf O Hf O O O Hf O O Hf O O O O O O Hf Hf Hf O O O O Hf O Hf Hf O O Hf Hf O O Hf O Hf Hf O Hf O Hf O Hf O O O O O Hf O O Hf O O O Hf O O O O O O O O O O O Hf O Hf Cs Cs O Cs O Cs O Cs Cs Cs Cs O", "tags": "110110010111001001101111011001000100010100000111100100100011011010001010111222122112212221121211222211121221122221121111221122121121211221221112111111111111", "positions_angstrom": [[5.169, 9.165, 10.772], [3.482, 6.778, 9.45], [6.627, 9.704, 5.17], [9.335, 0.753, 10.612], [7.219, 6.445, 11.882], [6.718, 4.893, 7.363], [4.509, 2.993, 8.077], [5.903, 2.862, 8.874], [7.6, 8.615, 7.461], [10.496, 0.48, 11.684], [4.878, 5.384, 11.239], [6.452, 8.858, 9.779], [5.556, 5.339, 5.026], [1.045, 4.351, 5.687], [4.213, 9.942, 9.7], [8.348, 3.036, 8.027], [1.243, 9.675, 5.3], [7.249, 4.747, 9.961], [0.736, 6.152, 10.811], [0.204, 8.68, 6.077], [4.366, 7.944, 11.462], [7.45, 10.069, 12.458], [2.678, 0.224, 12.124], [0.698, 7.498, 9.835], [4.457, 6.346, 7.146], [7.897, 0.7, 11.266], [3.748, 6.522, 11.025], [7.862, 9.688, 6.246], [9.864, 2.401, 5.99], [0.552, 4.637, 10.148], [4.021, 10.445, 8.186], [7.293, 3.114, 5.578], [2.915, 6.08, 5.053], [0.615, 3.052, 9.64], [3.371, 5.82, 8.208], [4.822, 3.277, 6.497], [7.117, 3.914, 8.607], [9.256, 9.762, 9.529], [1.555, 5.878, 5.943], [6.524, 5.024, 11.458], [3.652, 4.265, 8.626], [3.831, 10.454, 5.066], [1.917, 5.953, 7.524], [3.85, 1.557, 8.276], [6.113, 4.17, 6.025], [1.566, 0.606, 11.139], [8.521, 7.346, 9.738], [9.934, 6.459, 11.757], [5.858, 9.923, 12.002], [1.891, 1.73, 5.919], [5.171, 9.845, 7.204], [1.695, 2.166, 10.476], [8.015, 0.734, 6.735], [0.844, 2.901, 6.423], [8.52, 7.235, 11.413], [9.223, 9.119, 5.568], [2.683, 10.059, 7.351], [0.941, 3.118, 8.037], [0.383, 8.973, 9.267], [7.854, 8.645, 9.076], [2.395, 0.167, 5.864], [2.215, 6.167, 11.553], [7.642, 0.022, 13.916], [8.362, 2.306, 6.556], [1.356, 10.108, 9.792], [4.749, 7.971, 5.147], [0.517, 7.113, 5.685], [4.431, 6.442, 5.532], [8.361, 8.729, 12.004], [0.293, 8.938, 7.684], [9.742, 2.13, 9.858], [5.069, 9.499, 5.605], [4.831, 0.635, 21.392], [5.86, 2.398, 20.881], [1.057, 9.22, 20.975], [3.609, 9.376, 23.2], [4.726, 7.627, 23.489], [6.091, 0.624, 24.961], [2.091, 0.54, 20.598], [3.607, 5.881, 23.201], [4.724, 0.626, 23.486], [-0.085, 9.313, 19.281], [9.246, 3.914, 17.74], [7.39, 9.37, 24.59], [3.609, 2.378, 23.199], [10.198, 7.645, 21.35], [8.859, 5.873, 23.201], [6.135, 2.37, 23.003], [8.534, 0.62, 25.012], [8.873, 7.63, 17.35], [9.121, 7.623, 19.239], [2.141, 9.374, 24.594], [1.279, 5.929, 20.769], [3.285, 4.128, 25.013], [2.271, 7.721, 20.766], [9.234, 0.805, 17.75], [8.534, 4.119, 25.01], [4.724, 4.129, 23.487], [8.539, 7.622, 25.018], [7.386, 2.37, 24.587], [0.002, 2.358, 17.648], [2.219, 4.035, 20.901], [0.511, 2.388, 15.812], [2.138, 2.376, 24.589], [6.029, 5.73, 20.765], [0.842, 4.127, 24.963], [8.861, 9.37, 23.2], [6.038, 9.525, 20.789], [1.78, 2.527, 18.771], [9.978, 7.622, 23.492], [9.974, 4.122, 23.487], [0.89, 9.365, 23.01], [7.389, 5.871, 24.59], [10.144, 0.483, 21.395], [9.002, 0.37, 19.736], [3.29, 7.629, 25.02], [1.058, 2.44, 20.864], [5.382, 7.633, 21.219], [4.94, 9.777, 19.171], [7.225, 3.806, 20.424], [6.137, 9.368, 23.006], [6.097, 7.622, 24.963], [3.493, 0.691, 19.146], [10.207, 4.21, 21.354], [6.092, 4.125, 24.961], [2.138, 5.877, 24.593], [4.636, 2.374, 19.208], [0.885, 2.37, 23.005], [4.898, 4.128, 21.429], [8.998, 4.376, 19.727], [6.136, 5.872, 23.005], [2.217, 5.728, 18.976], [0.887, 5.87, 23.007], [10.288, 5.934, 19.352], [2.839, 10.595, 17.476], [3.285, 0.628, 25.011], [8.858, 2.369, 23.197], [7.22, 0.931, 20.45], [0.847, 7.621, 24.968], [0.843, 0.626, 24.962], [7.761, 6.159, 19.79], [3.426, 4.191, 18.827], [5.025, 5.456, 19.121], [9.975, 0.621, 23.488], [4.604, 2.218, 11.924], [3.668, 7.703, 17.819], [3.576, 4.275, 16.936], [6.654, 5.255, 16.863], [7.783, 9.095, 19.811], [6.878, 9.767, 16.772], [6.73, 3.886, 12.477], [8.766, 2.676, 14.239], [0.349, 9.554, 16.142], [0.758, 5.661, 16.513], [3.235, 1.987, 15.443], [9.821, 2.358, 19.747]]}, "run_times": ["melt and quench of 2 cells with the learned potential PET-MAD, 64 runs (156 atoms): 2,062 to 5,764 s each on 4 vCPUs (AMD EPYC, Intel Xeon).", "r²SCAN relaxation, 125 runs (156 atoms): 145 to 1,074 s each on 16 vCPUs (AMD EPYC, Intel Xeon).", "HSE06 single point, 4 runs (156 atoms): 440 to 993 s each on 16 vCPUs (AMD EPYC, Intel Xeon)."]}